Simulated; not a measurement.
{"formula": "Li2Mg2(SO4)3", "space_group": "Pbcn", "property": "point defect", "of": {"defect": "Al on Mg's site"}, "method": {"name": "DD-RSH-CAM supercell at one k-point, with the atoms held where r²SCAN left them after a search in PBEsol, and corrected for its size", "program": "VASP 6.6.1, with our DFT code for the band gap and the permittivities, and pydefect 0.10.1 for the correction", "known_error": "Seventeen donors' levels were 0.19 eV from measured ones on average, but the six deeper than 0.1 eV were 0.4 off and the worst 1.7."}, "notes": ["Charges from +1 to −1 were calculated, in a supercell of 76 atoms whose images lie 8.6 Å apart. There, at one mean-value k-point, away from Γ, VASP relaxed twelve defect structures with PBEsol, and then, with r²SCAN, the best at each charge that the defect held. A relaxation stops, often at its first step in the second functional, once it is predicted to gain under 4 meV more in the first or 8 meV in the second, and that gain is counted. One that runs out of steps may have up to 50 meV left. The size correction (after Kumagai and Oba) uses a static permittivity of 5.2 to 5.5 by axis.", "Only the nearest neighbours are listed, so longer bonds may be left out.", "In our tests on nine oxides of Zn, Cd or main-group metals, DD-RSH-CAM's gap was always wider than the measured one, by 0.7 eV on average. So this gap may be too wide, and levels may lie nearer one edge or both than is given.", "The remaining notes are on the crystal's structure and ground state.", "The gap in r²SCAN is typically 20 to 30% too narrow, by our tests."], "caution": "Some of these results are doubtful; see the notes after them.", "structure": {"cell": {"a": 12.143, "b": 8.56, "c": 8.707}, "sites": [["Li", "8d", 0.1808, 0.2146, 0.2233], ["Mg", "8d", 0.1106, 0.2542, 0.5417], ["S", "4c", 0, 0.4528, 0.25], ["S", "8d", 0.1484, 0.1049, 0.8953], ["O", "8d", 0.0353, 0.1483, 0.9305], ["O", "8d", 0.0629, 0.4535, 0.6412], ["O", "8d", 0.0786, 0.3491, 0.332], ["O", "8d", 0.16, 0.0672, 0.3925], ["O", "8d", 0.1819, 0.1671, 0.7432], ["O", "8d", 0.2226, 0.1697, 0.015]], "relaxed_in": "r²SCAN", "starting_structure": "a measured one from the Crystallography Open Database"}, "values": {"host_band_gap_eV": 11.05, "stable_charges": [1, -1], "transition_levels": [{"charges": "+1/-1", "above_valence_band_eV": 7.54, "below_conduction_band_eV": 3.51}]}, "ground_state": {"method": "r²SCAN", "program": "our DFT code", "energy_above_hull_meV_per_atom": 0, "magnetic_order": "none"}, "notes_on_the_results": {"notes": ["VASP then ran DD-RSH-CAM on three of the defect's structures and on the perfect cell, with the atoms held. Those are the states that were stable in r²SCAN or might become so, and the hybrid hasn't tested any other charge. The valence-band top is the perfect cell's highest level, moved by r²SCAN's step from its k-point to the true top, and the gap of 11.0 eV is DD-RSH-CAM's by our DFT code. DD-RSH-CAM's share of exact exchange falls from 100% at short range to 43% at long range, which is the inverse of the crystal's electronic permittivity, and is half way between at 0.3 Å.", "As the Fermi level rises through the gap, the defect's charge goes from +1 to −1. (+1/−1) lies 7.54 eV above the valence-band top and 3.51 eV below the conduction-band bottom. It takes more than one electron at once (negative U), and there the charge 0 lies 1.45 eV higher.", "Counting from the valence-band top, the study from r²SCAN's energies, in HSE06's gap of 7.8 eV, has (+1/−1) at 5.02 eV. That puts (+1/−1) 2.75 eV below HSE06's conduction-band bottom.", "At a charge of +1, it has 6 O at 1.88 to 2.00 Å, where Mg had 6 O at 2.00 to 2.15 Å. At a charge of −1, it has 5 O at 1.66 to 2.18 Å, where Mg had 6 O at 2.00 to 2.15 Å (of which 1 O is now 2.64 Å away), and one O atom has moved 1.2 Å away from the defect's site.", "At a charge of −1, DD-RSH-CAM leaves a force of 2.6 eV/Å, net of any in the perfect cell, on an atom, so that state might gain up to some tenths of an eV by relaxing.", "At a charge of −1 at least one starting structure didn't settle, or rearranged the whole cell, and is left out."]}, "run_times": {"this_property": ["Our DFT code, r²SCAN DFPT permittivity and Born charges with their ground state (76 atoms, 18 k-points, further k-points of its own for the field's response): 1.8 min on 16 vCPUs (Intel Xeon).", "Our DFT code, RPA@r²SCAN dielectric matrix at one q-point with its ground state (76 atoms, 1 k-point, 3,775 empty bands, 100 eV screening cutoff): 8.0 min on 16 vCPUs (Intel Xeon).", "Our DFT code, DD-RSH-CAM single point (76 atoms, 8 k-points): 7.5 min on 32 vCPUs (Intel Xeon).", "Our DFT code, r²SCAN single point (76 atoms, 18 k-points): 9 s on 16 vCPUs (AMD EPYC).", "Our DFT code, HSE06 single point (76 atoms, 8 k-points): 5.8 min on 32 vCPUs (Intel Xeon).", "Our DFT code, r²SCAN single point with band energies (76 atoms, 24 k-points, bands at 4 k-points): 12 s on 16 vCPUs (AMD EPYC).", "Our DFT code, r²SCAN DFPT Γ-point phonons, permittivity and Born charges with their ground state (76 atoms, 18 k-points, further k-points of its own for the field's response): 9.7 min on 16 vCPUs (Intel Xeon).", "pydefect, finite-size charge corrections, 13 runs: 2 to 3 s each on 4 vCPUs (AMD EPYC), summing to 31 s.", "Its runs, timed or not, include those on the perfect crystal, and the semilocal search for the defect's structures."]}}